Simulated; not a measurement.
{"formula": "HgZnTe2", "space_group": "Pna2_1", "property": "refractive index and optical absorption", "method": {"name": "r²SCAN with spin–orbit coupling, by independent particles, with the shift that would give HSE06's gap without the coupling, and without excitons, local fields or phonons", "program": "dft", "known_error": "In our tests it missed 15 measured gaps of compounds of Tl, Pb or Bi by 0.4 eV on average, mostly too low, and eight refractive indices were 4% too high."}, "notes": ["Each transition is smeared by 0.1 eV, which limits how well an onset is placed.", "The onsets share the error of HSE06's gap. In our tests on 150 semiconductors to which it gave 1 to 4 eV, HSE06 missed the measured gap by 0.3 eV on average, and was up to about 1 eV too narrow in ionic ones.", "The remaining notes are on the crystal's structure and ground state.", "The ground state's two gaps alone don't show whether spin–orbit coupling has inverted the bands.", "Without spin–orbit coupling, a narrow gap in r²SCAN+rVV10 of a compound of Sb, Te, Hg or Tl can be too wide as well as too narrow.", "With spin–orbit coupling a gap in r²SCAN+rVV10 is usually too narrow, unless the bands are inverted, so it needn't be nearer the real one than the gap without."], "caution": "Some of these results are doubtful; see the notes after them.", "values": {"refractive_index_at_long_wavelengths": 3.05, "electronic_permittivity": 9.33, "refractive_index_at_589_nm": 3.35, "refractive_index_at_589_nm_by_polarisation": {"along a": 3.31, "along b": 3.35, "along c": 3.38}, "birefringence_at_long_wavelengths": 0.043, "birefringence_at_589_nm": 0.066, "abbe_number": null, "onset_of_direct_absorption_at_1_per_μm_eV": 0.83, "onset_above_band_gap_eV": 0.0, "onset_of_direct_absorption_at_10_per_μm_eV": 2.32, "direct_absorption_at_589_nm_per_μm": 6.3, "efficiency_of_an_ideal_solar_cell_0.5_μm_thick_by_direct_absorption_percent": 24.4}, "structure": {"cell": {"a": 7.673, "b": 8.883, "c": 7.317}, "sites": [["Hg", "4a", 0.0865, 0.1242, 0], ["Zn", "4a", 0.079, 0.6255, 0.0032], ["Te", "4a", 0.0714, 0.6139, 0.6428], ["Te", "4a", 0.0948, 0.1362, 0.6148]], "relaxed_in": "r²SCAN+rVV10", "starting_structure": "a calculated one from the Alexandria database"}, "ground_state": {"method": "r²SCAN+rVV10", "program": "dft", "energy_above_hull_meV_per_atom": 8, "magnetic_order": "none"}, "notes_on_the_results": {"notes": ["Every transition is moved up by 0.43 eV, which without the coupling would make the least direct gap 1.09 eV, as in HSE06. The coupling narrows r²SCAN's least direct gap by 0.26 eV, to 0.41 eV, which the shift makes 0.83 eV. It narrows r²SCAN's band gap by 0.26 eV, and the same change turns the 1.09 eV in HSE06 into 0.83 eV.", "Up to 8 eV, the mean ε₂, smoothed by 0.1 eV, has peaks of 11 at 3.6 eV and 10 at 5.8 eV.", "Light of 589 nm lies above the direct gap, so the index there is the real part of a complex one, which we haven't tested and which can change fast with the wavelength. The mean index rises by 0.3194 from 656 to 486 nm, for an Abbe number of 7.4, which doesn't count, since the crystal absorbs at or near those wavelengths.", "Sunlight (AM1.5G) offers 52.7 mA/cm² above the band gap of 0.83 eV, of which a film 500 nm thick on a mirror, with no reflection at its front, absorbs 48.4. With only the radiative loss of a perfect absorber with that gap, a film's efficiency would be 24.4%. That is as uncertain as the absorption near the edge.", "Without the coupling, by the same functional and shift, absorption would reach 1 per μm at 1.09 eV, which is at its band gap of 1.09 eV; at 589 nm the absorption would be 6.6 per μm and the index 3.35; a film's efficiency would be 30.4%.", "The shift exceeds the unshifted direct gap with the coupling, so the strength of the absorption near the edge is uncertain.", "The remaining notes are on the crystal's structure and ground state.", "Another structure of this formula, one built by analogy in space group I-42d, lies 5 meV per atom below the crystal."]}, "run_times": {"this_property": ["r²SCAN single point, 2 runs (16 atoms): 20 s (24 k-points) and 43 s (96 k-points) on 4 vCPUs (AMD EPYC).", "r²SCAN single point with band energies (16 atoms, 48 k-points, bands at 72 k-points): 21 s on 16 vCPUs (AMD EPYC).", "r²SCAN single point with band energies (16 atoms, 48 k-points, bands at 4 k-points): 30 s on 4 vCPUs (AMD EPYC).", "HSE06 single point with band energies (16 atoms, 36 k-points, bands at 1 k-point): 27 s on 32 vCPUs (AMD EPYC).", "r²SCAN+SOC single point with band energies (16 atoms, 36 k-points, with a search for the band edges over many further k-points): 38 s on 16 vCPUs (AMD EPYC).", "r²SCAN+SOC single point with independent-particle optics (16 atoms, 5×5×5 k-mesh, 10×10×10 k-mesh for the optics, 430 bands): 23 min on 16 vCPUs (AMD EPYC).", "r²SCAN single point with independent-particle optics (16 atoms, 5×5×5 k-mesh, 10×10×10 k-mesh for the optics, 215 bands): 3.2 min on 16 vCPUs (AMD EPYC).", "r²SCAN single point with independent-particle optics (16 atoms, 72 k-points, 36-point k-mesh for the optics, 215 bands, k·p interpolation between the k-points): 2.9 min on 4 vCPUs (AMD EPYC).", "Together these used 7.9 vCPU-hours."]}}